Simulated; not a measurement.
{"formula": "MoCr8", "space_group": "I4/mmm", "property": "orbital make-up of the electronic states", "method": {"name": "r²SCAN, with Löwdin's projections of the states", "program": "our DFT code", "known_error": "In our tests on 61 crystals, our DFT code and VASP agreed within 0.05 eV on a centre and 1 point on a share nine times in ten, but another choice of orbitals often changes a share by 10 to 60% of itself, and typically moves a centre by 0.1 eV, or by 0.3 for an early metal's d and 0.7 for a metal's p."}, "notes": ["Our DFT code projects the states on free atoms' orbitals, made orthogonal by Löwdin's method, and our own script averages over energy, so counts and shares are approximate.", "A shell's centre is the mean energy of the middle 80% of its filled states, over all its element's atoms, and its marks are the means around their 10% and 90% points. Its count includes its share of the bonds, so a formally empty shell has one too.", "Energies are from the Fermi level, and states are counted down to −17 eV. A shell may have gaps between its marks, so its centre is a mean and needn't be a level. Weight in a distant band can pull a mark far out, and the centre too.", "Densities of states are of both spins, and are converged to about 5%, except beside narrow peaks and in dips. Those at the Fermi level are averaged over about 0.1 eV, so beside a steep edge they take in its tail.", "The rest of the states lies in shells that aren't named, such as most elements' outer s, or in no orbital, as between the atoms. Most metals' empty p shells aren't projected on, so their neighbours' counts and shares take in part of that weight.", "The remaining notes are on the crystal's structure and ground state.", "r²SCAN puts the magnetic metals Cr, Fe and Co too low in energy beside many of their compounds, so one that has been made can seem unstable, most of all where that element is among its competing phases.", "r²SCAN can give a metal moments that are too large, or that the real one lacks, and can choose the wrong order.", "r²SCAN's large moments on Cr made several metals' volumes over 5% too large in our tests."], "values": {"filled_shells": {"Mo 4d": {"electrons_per_atom": 5.3, "centre_eV": -2.88, "lower_mark_eV": -4.5, "upper_mark_eV": -1.1}, "Cr 3d": {"electrons_per_atom": 5.0, "centre_eV": -2.49, "lower_mark_eV": -4.0, "upper_mark_eV": -1.3}}, "states_at_the_fermi_level_per_eV_per_atom": 0.16, "mean_states_per_eV_per_atom_in_ranges_from_the_fermi_level": {"−1.5 to 0 eV": 0.63, "−0.3 to 0 eV": 0.17, "0 to 0.3 eV": 0.17, "0 to 1.5 eV": 1.2}, "shares_at_the_fermi_level_percent": {"Cr 3d": 59, "Mo 4d": 13, "the rest": 27}, "states_at_the_fermi_level_per_eV_per_atom_of_its_element": {"Mo 4d": 0.2, "Cr 3d": 0.11}}, "structure": {"cell": {"a": 8.939, "c": 2.983}, "sites": [["Mo", "2a", 0, 0, 0], ["Cr", "8h", 0.3325, 0.3325, 0], ["Cr", "8i", 0.3354, 0, 0]], "relaxed_in": "r²SCAN", "starting_structure": "a calculated one from the Alexandria database"}, "ground_state": {"method": "r²SCAN", "program": "our DFT code", "energy_above_hull_meV_per_atom": 59, "magnetic_order": "antiferromagnetic"}, "notes_on_the_results": {"notes": ["Within 1.5 eV of the Fermi level the density of states, per eV and atom and averaged over about 0.1 eV, is highest (2.34) at the upper end of that range. Within 1.5 eV of the Fermi level it is lowest (0.16) at +0.10 eV."]}, "run_times": {"this_property": ["Our DFT code, r²SCAN single point with density of states (18 atoms, 192 k-points, 1,408-point k-mesh for the density of states, spin-polarised): 60 s on 16 vCPUs (AMD EPYC)."]}}